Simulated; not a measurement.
{"series": "Selective deposition: H₂ [hydrogen] on what each precursor leaves on hydroxylated monoclinic ZrO₂(-111), with 4.5 bridging OH per nm²", "what_changes": "the precursor", "about": "These values are gathered from the members' own records, and the series may have further members that aren't given here. A pair of members is compared in the methods that have both. The methods disagree on it if two put it in opposite orders, each by more than any stated margin, and it's otherwise too close to tell if one is within that margin. Signs are counted likewise. A percentage is null where the mean size is within the margin. Agreement between methods doesn't show that they're right.", "quantities": [{"quantity": "the whole molecule's adsorption energy, in eV", "methods_and_checks": ["Plane-wave PAW DFT on slabs in the DFT code. Learned potentials proposed the structures, r²SCAN+rVV10 converged them, and any other method is a single point on those. Energies have no zero-point terms. The fastest of the searched reactions is taken for each member, by transition-state theory at 250 °C and 10 Pa, so its sort can change along the series. No rate can exceed the gas's collisions with a site. A star marks what is bound to the surface, and an amorphous face is one small patch, whose sites may not be typical. A product can fall back until its by-product leaves, or until a further step uses it up, which is assumed to take a second. An H atom that splits off an arriving molecule on a metal is assumed not to return. This method's transition states missed our check against measurements: r²SCAN+rVV10 put 18 of 19, mostly of small molecules on silicon and metals, lower against the gas than experiments do, and was off by 0.38 eV on average (76% of their mean size, or 3.7 decades in a rate at 250 °C), and rev-vdW-DF2 by 0.30 eV (59%). A second check judged r²SCAN+rVV10's mean errors by pass marks that we fixed beforehand. Its measurements are mostly of small molecules, and its desorptions mostly of weakly bound ones, near 200 K. The 55 free-energy barriers to desorption from metals were 22% off, mostly too high, which passes, but is no better than guessing one value for all (rev-vdW-DF2 was 30% off, mostly too low, and misses). Without Au and Ag r²SCAN+rVV10's error is 32%, which would miss. The 31 on bare oxides and graphite were 18% off, which passes (rev-vdW-DF2 was 29% off, and misses). The 20 prefactors of desorption were 1.5 decades off, mostly too high, which only just passes, but is no better than guessing one value for all. The 16 free-energy barriers to a first reaction on metals were 26% off, mostly too low, which misses (rev-vdW-DF2 was 26% off, mostly too low, and misses). The 14 free-energy barriers to a layer's decomposition on metals were 51% off, mostly too high, which misses, and is no better than guessing one value for all (rev-vdW-DF2 was 50% off, and misses). The worst was four times too high, in a perfect layer that left its fragments no free site, and 3 more layers gave no value. The 10 chances that a precursor reacts at a collision were 4.2 decades off, too high in 8, which misses, and is no better than guessing one value for all (rev-vdW-DF2 was 4.0 decades off, too high in 8, and misses). About half of those references are our estimates from the dose that saturates a face, whereas the calculation is for its best site. The 12 chances that H₂ or CH₄ reacts at a collision with a metal were 1.6 decades off, too high in 12, which passes (rev-vdW-DF2 was 1.0 decades off, too high in 10, and passes). The 43 full layers' densities were 27% off, which misses. On metals the outcome was right for 42 of 43 molecules that react on heating, and 18 of 27 that leave whole, which misses. Another 5 of its slowest cases hadn't ended. No rate was checked for a precursor of Mo, Ru or Hf, on a native oxide, or for any precursor on a layer. These are calculated steps on ideal slabs, and no forecast of whether or where a film grows, even where the methods agree. A rule that we built on such steps called 22 of 50 published cases of selective deposition rightly (44%), where always saying “no selectivity” gets 25."], "members": [{"member": "Mo(CO)₆ [hexacarbonylmolybdenum]", "note": "D3's coefficients for Mo switch near these structures, by a step of about 0.10 eV for each such atom, so HSE06-D3(BJ)'s values are less sure. The fragment is taken as given. By r²SCAN+rVV10 at 250 °C and 10 Pa it forms at 10^-4.2 s⁻¹ for each site.", "r²SCAN+rVV10": -0.21, "rev-vdW-DF2": -0.16, "optB88-vdW": -0.2, "HSE06-D3(BJ)": -0.22, "ωB97M-V": -0.23}, {"member": "Mo(C₆H₆)₂ [bis(benzene)molybdenum]", "note": "The fragment is taken as given. By r²SCAN+rVV10 at 250 °C and 10 Pa it forms at 10^-4.1 s⁻¹ for each site. That first reaction has doubts of its own.", "r²SCAN+rVV10": -0.11, "rev-vdW-DF2": -0.1, "optB88-vdW": -0.13, "HSE06-D3(BJ)": -0.14, "ωB97M-V": -0.13}, {"member": "Mo(MeCp)(CO)₂(NO) [dicarbonyl(methylcyclopentadienyl)(nitrosyl)molybdenum]", "note": "D3's coefficients for Mo switch near these structures, by a step of about 0.10 eV for each such atom, so HSE06-D3(BJ)'s values are less sure. The fragment is taken as given. By r²SCAN+rVV10 at 250 °C and 10 Pa it forms at 10^-1.3 s⁻¹ for each site.", "r²SCAN+rVV10": -0.07, "rev-vdW-DF2": -0.06, "optB88-vdW": -0.09, "HSE06-D3(BJ)": -0.1, "ωB97M-V": -0.08}, {"member": "Mo(NtBu)₂(NMe₂)₂ [bis(tert-butylimido)bis(dimethylamido)molybdenum]", "note": "D3's coefficients for Mo switch near these structures, by a step of about 0.14 eV for each such atom, so HSE06-D3(BJ)'s values are less sure. The fragment is taken as given. By r²SCAN+rVV10 at 250 °C and 10 Pa it forms at 10^4.1 s⁻¹ for each site.", "r²SCAN+rVV10": -0.09, "rev-vdW-DF2": -0.09, "optB88-vdW": -0.12, "HSE06-D3(BJ)": -0.12, "ωB97M-V": -0.11}, {"member": "Mo(PhEt)₂ [bis(ethylbenzene)molybdenum]", "note": "The fragment is taken as given. By r²SCAN+rVV10 at 250 °C and 10 Pa it forms at 10^-5.9 s⁻¹ for each site. That first reaction has doubts of its own.", "r²SCAN+rVV10": -0.26, "rev-vdW-DF2": -0.2, "optB88-vdW": -0.21, "HSE06-D3(BJ)": -0.28, "ωB97M-V": -0.27}, {"member": "MoCl₅ [molybdenum pentachloride]", "note": "D3's coefficients for Mo switch near these structures, by a step of about 0.12 eV for each such atom, so HSE06-D3(BJ)'s values are less sure. The fragment is taken as given. By r²SCAN+rVV10 at 250 °C and 10 Pa it forms at 10^4.1 s⁻¹ for each site, and falls back at 10^3.7 s⁻¹. That first reaction has doubts of its own.", "r²SCAN+rVV10": -0.19, "rev-vdW-DF2": -0.14, "optB88-vdW": -0.17, "HSE06-D3(BJ)": -0.19, "ωB97M-V": -0.2}, {"member": "MoCp₂H₂ [bis(cyclopentadienyl)dihydridomolybdenum]", "note": "The fragment is taken as given. By r²SCAN+rVV10 at 250 °C and 10 Pa it forms at 10^-5.7 s⁻¹ for each site.", "r²SCAN+rVV10": -0.16, "rev-vdW-DF2": -0.12, "optB88-vdW": -0.15, "HSE06-D3(BJ)": -0.17, "ωB97M-V": -0.19}, {"member": "MoOCl₄ [tetrachlorooxomolybdenum]", "note": "The fragment is taken as given. By r²SCAN+rVV10 at 250 °C and 10 Pa it forms at 10^4.2 s⁻¹ for each site.", "r²SCAN+rVV10": -0.19, "rev-vdW-DF2": -0.15, "optB88-vdW": -0.18, "HSE06-D3(BJ)": -0.2, "ωB97M-V": -0.2}, {"member": "MoOF₄ [tetrafluorooxomolybdenum]", "note": "The face has rearranged under the bound molecule, in that 1 of its Zr–O bonds parted. The binding includes that, and no barrier to it was searched for. The fragment is taken as given. By r²SCAN+rVV10 at 250 °C and 10 Pa it forms at 10^4.2 s⁻¹ for each site.", "r²SCAN+rVV10": -0.13, "rev-vdW-DF2": -0.09, "optB88-vdW": -0.11, "HSE06-D3(BJ)": -0.17, "ωB97M-V": -0.11}, {"member": "MoO₂(acac)₂ [bis(acetylacetonato)dioxomolybdenum]", "note": "D3's coefficients for Mo switch near these structures, by a step of about 0.10 eV for each such atom, so HSE06-D3(BJ)'s values are less sure. The fragment is taken as given. By r²SCAN+rVV10 at 250 °C and 10 Pa it forms at 10^4.0 s⁻¹ for each site.", "r²SCAN+rVV10": -0.18, "rev-vdW-DF2": -0.14, "optB88-vdW": -0.17, "HSE06-D3(BJ)": -0.19, "ωB97M-V": -0.2}, {"member": "MoO₂Br₂ [dibromodioxomolybdenum]", "note": "D3's coefficients for Mo switch near these structures, by a step of about 0.10 eV for each such atom, so HSE06-D3(BJ)'s values are less sure. The fragment is taken as given. By r²SCAN+rVV10 at 250 °C and 10 Pa it forms at 10^4.1 s⁻¹ for each site.", "r²SCAN+rVV10": -0.19, "rev-vdW-DF2": -0.15, "optB88-vdW": -0.18, "HSE06-D3(BJ)": -0.2, "ωB97M-V": -0.2}, {"member": "MoO₂Cl₂ [dichlorodioxomolybdenum]", "note": "D3's coefficients for Mo switch near these structures, by a step of about 0.10 eV for each such atom, so HSE06-D3(BJ)'s values are less sure. The fragment is taken as given. By r²SCAN+rVV10 at 250 °C and 10 Pa it forms at 10^4.2 s⁻¹ for each site. That first reaction has doubts of its own.", "r²SCAN+rVV10": -0.19, "rev-vdW-DF2": -0.15, "optB88-vdW": -0.18, "HSE06-D3(BJ)": -0.2, "ωB97M-V": -0.21}, {"member": "Ru(C₆H₆)(chd) [(benzene)(1,3-cyclohexadiene)ruthenium]", "note": "The fragment is taken as given. By r²SCAN+rVV10 at 250 °C and 10 Pa it forms at 10^-12.6 s⁻¹ for each site.", "r²SCAN+rVV10": -0.18, "rev-vdW-DF2": -0.14, "optB88-vdW": -0.17, "HSE06-D3(BJ)": -0.19, "ωB97M-V": -0.2}, {"member": "Ru(EtCp)(NC₄H₄) [(ethylcyclopentadienyl)(pyrrolyl)ruthenium]", "note": "The fragment is taken as given. By r²SCAN+rVV10 at 250 °C and 10 Pa it forms at 10^-0.4 s⁻¹ for each site. That first reaction has doubts of its own.", "r²SCAN+rVV10": -0.2, "rev-vdW-DF2": -0.17, "optB88-vdW": -0.19, "HSE06-D3(BJ)": -0.2, "ωB97M-V": -0.21}, {"member": "Ru(EtCp)(dmpd) [(2,4-dimethylpentadienyl)(ethylcyclopentadienyl)ruthenium]", "note": "The face has rearranged under the bound molecule, in that 1 of its Zr–O bonds parted. The binding includes that, and no barrier to it was searched for. D3's coefficients for Ru switch near these structures, by a step of about 0.11 eV for each such atom, so HSE06-D3(BJ)'s values are less sure. The fragment is taken as given. By r²SCAN+rVV10 at 250 °C and 10 Pa it forms at 10^-4.8 s⁻¹ for each site.", "r²SCAN+rVV10": -0.15, "rev-vdW-DF2": -0.1, "optB88-vdW": -0.14, "HSE06-D3(BJ)": -0.17, "ωB97M-V": -0.16}, {"member": "Ru(acac)₂(CO)₂ [bis(acetylacetonato)dicarbonylruthenium]", "note": "The fragment is taken as given. By r²SCAN+rVV10 at 250 °C and 10 Pa it forms at 10^0.3 s⁻¹ for each site, and falls back at 10^-0.8 s⁻¹. That first reaction has doubts of its own.", "r²SCAN+rVV10": -0.08, "rev-vdW-DF2": -0.09, "optB88-vdW": -0.12, "HSE06-D3(BJ)": -0.11, "ωB97M-V": -0.11}, {"member": "Ru(acac)₃ [tris(acetylacetonato)ruthenium]", "note": "The fragment is taken as given. By r²SCAN+rVV10 at 250 °C and 10 Pa it forms at 10^0.0 s⁻¹ for each site. That first reaction has doubts of its own.", "r²SCAN+rVV10": -0.2, "rev-vdW-DF2": -0.16, "optB88-vdW": -0.2, "HSE06-D3(BJ)": -0.21}, {"member": "Ru(chd)(CO)₃ [tricarbonyl(1,3-cyclohexadiene)ruthenium]", "note": "The fragment is taken as given. By r²SCAN+rVV10 at 250 °C and 10 Pa it forms at 10^-6.4 s⁻¹ for each site.", "r²SCAN+rVV10": -0.12, "rev-vdW-DF2": -0.1, "optB88-vdW": -0.13, "HSE06-D3(BJ)": -0.15, "ωB97M-V": -0.14}, {"member": "Ru(cymene)(chd) [(1,3-cyclohexadiene)(p-cymene)ruthenium]", "note": "The fragment is taken as given. By r²SCAN+rVV10 at 250 °C and 10 Pa it forms at 10^-7.7 s⁻¹ for each site, and falls back at 10^1.9 s⁻¹.", "r²SCAN+rVV10": -0.13, "rev-vdW-DF2": -0.08, "optB88-vdW": -0.12, "HSE06-D3(BJ)": -0.14, "ωB97M-V": -0.15}, {"member": "Ru(dmbd)(CO)₃ [tricarbonyl(2,3-dimethylbutadiene)ruthenium]", "note": "D3's coefficients for Ru switch near these structures, by a step of about 0.12 eV for each such atom, so HSE06-D3(BJ)'s values are less sure. The fragment is taken as given. By r²SCAN+rVV10 at 250 °C and 10 Pa it forms at 10^-7.0 s⁻¹ for each site.", "r²SCAN+rVV10": -0.2, "rev-vdW-DF2": -0.16, "optB88-vdW": -0.2, "HSE06-D3(BJ)": -0.21, "ωB97M-V": -0.22}, {"member": "RuCpEt(CO)₂ [dicarbonyl(cyclopentadienyl)(ethyl)ruthenium]", "note": "The fragment is taken as given. By r²SCAN+rVV10 at 250 °C and 10 Pa it forms at 10^-7.6 s⁻¹ for each site. That first reaction has doubts of its own.", "r²SCAN+rVV10": -0.08, "rev-vdW-DF2": -0.08, "optB88-vdW": -0.1, "HSE06-D3(BJ)": -0.11, "ωB97M-V": -0.1}, {"member": "RuCp₂ [bis(cyclopentadienyl)ruthenium]", "note": "The fragment is taken as given. By r²SCAN+rVV10 at 250 °C and 10 Pa it forms at 10^-11.6 s⁻¹ for each site. That first reaction has doubts of its own.", "r²SCAN+rVV10": -0.08, "rev-vdW-DF2": -0.05, "optB88-vdW": -0.07, "HSE06-D3(BJ)": -0.1, "ωB97M-V": -0.11}, {"member": "RuO₄ [ruthenium tetroxide]", "note": "The fragment is taken as given. By r²SCAN+rVV10 at 250 °C and 10 Pa it forms at 10^3.8 s⁻¹ for each site, and falls back at 10^6.0 s⁻¹.", "r²SCAN+rVV10": -0.1, "rev-vdW-DF2": -0.07, "optB88-vdW": -0.1, "HSE06-D3(BJ)": -0.11}]}, {"quantity": "the energy of the fastest reaction's top, from the reactants, in eV", "methods_and_checks": ["Plane-wave PAW DFT on slabs in the DFT code. Learned potentials proposed the structures, r²SCAN+rVV10 converged them, and any other method is a single point on those. Energies have no zero-point terms. The fastest of the searched reactions is taken for each member, by transition-state theory at 250 °C and 10 Pa, so its sort can change along the series. No rate can exceed the gas's collisions with a site. A star marks what is bound to the surface, and an amorphous face is one small patch, whose sites may not be typical. A product can fall back until its by-product leaves, or until a further step uses it up, which is assumed to take a second. An H atom that splits off an arriving molecule on a metal is assumed not to return. This method's transition states missed our check against measurements: r²SCAN+rVV10 put 18 of 19, mostly of small molecules on silicon and metals, lower against the gas than experiments do, and was off by 0.38 eV on average (76% of their mean size, or 3.7 decades in a rate at 250 °C), and rev-vdW-DF2 by 0.30 eV (59%). A second check judged r²SCAN+rVV10's mean errors by pass marks that we fixed beforehand. Its measurements are mostly of small molecules, and its desorptions mostly of weakly bound ones, near 200 K. The 55 free-energy barriers to desorption from metals were 22% off, mostly too high, which passes, but is no better than guessing one value for all (rev-vdW-DF2 was 30% off, mostly too low, and misses). Without Au and Ag r²SCAN+rVV10's error is 32%, which would miss. The 31 on bare oxides and graphite were 18% off, which passes (rev-vdW-DF2 was 29% off, and misses). The 20 prefactors of desorption were 1.5 decades off, mostly too high, which only just passes, but is no better than guessing one value for all. The 16 free-energy barriers to a first reaction on metals were 26% off, mostly too low, which misses (rev-vdW-DF2 was 26% off, mostly too low, and misses). The 14 free-energy barriers to a layer's decomposition on metals were 51% off, mostly too high, which misses, and is no better than guessing one value for all (rev-vdW-DF2 was 50% off, and misses). The worst was four times too high, in a perfect layer that left its fragments no free site, and 3 more layers gave no value. The 10 chances that a precursor reacts at a collision were 4.2 decades off, too high in 8, which misses, and is no better than guessing one value for all (rev-vdW-DF2 was 4.0 decades off, too high in 8, and misses). About half of those references are our estimates from the dose that saturates a face, whereas the calculation is for its best site. The 12 chances that H₂ or CH₄ reacts at a collision with a metal were 1.6 decades off, too high in 12, which passes (rev-vdW-DF2 was 1.0 decades off, too high in 10, and passes). The 43 full layers' densities were 27% off, which misses. On metals the outcome was right for 42 of 43 molecules that react on heating, and 18 of 27 that leave whole, which misses. Another 5 of its slowest cases hadn't ended. No rate was checked for a precursor of Mo, Ru or Hf, on a native oxide, or for any precursor on a layer. These are calculated steps on ideal slabs, and no forecast of whether or where a film grows, even where the methods agree. A rule that we built on such steps called 22 of 50 published cases of selective deposition rightly (44%), where always saying “no selectivity” gets 25."], "members": [{"member": "Mo(CO)₆ [hexacarbonylmolybdenum]", "note": "Mo(CO)₅* + H₂ → Mo(CO)₅(H₂), which leaves the face. In r²SCAN+rVV10 its products lie 0.39 eV above that top, which can matter more to its rate. D3's coefficients for Mo switch near these structures, by a step of about 0.10 eV for each such atom, so HSE06-D3(BJ)'s values are less sure. The fragment is taken as given. By r²SCAN+rVV10 at 250 °C and 10 Pa it forms at 10^-4.2 s⁻¹ for each site.", "r²SCAN+rVV10": 0.78, "rev-vdW-DF2": 0.79, "optB88-vdW": 0.79, "HSE06-D3(BJ)": 0.83, "ωB97M-V": 0.74}, {"member": "Mo(MeCp)(CO)₂(NO) [dicarbonyl(methylcyclopentadienyl)(nitrosyl)molybdenum]", "note": "Mo(CO)₂(NO)* + H₂ → MoH(CO)₂(NO)* + H*, with that H on an atom that held the fragment. D3's coefficients for Mo switch near these structures, by a step of about 0.10 eV for each such atom, so HSE06-D3(BJ)'s values are less sure. The fragment is taken as given. By r²SCAN+rVV10 at 250 °C and 10 Pa it forms at 10^-1.3 s⁻¹ for each site.", "r²SCAN+rVV10": 0.38, "rev-vdW-DF2": 0.49, "optB88-vdW": 0.52, "HSE06-D3(BJ)": 0.32, "ωB97M-V": 0.33}, {"member": "Mo(NtBu)₂(NMe₂)₂ [bis(tert-butylimido)bis(dimethylamido)molybdenum]", "note": "Mo(NtBu)₂(NMe₂)* + H₂ → MoH(NtBu)₂* + HNMe₂. D3's coefficients for Mo switch near these structures, by a step of about 0.14 eV for each such atom, so HSE06-D3(BJ)'s values are less sure. The fragment is taken as given. By r²SCAN+rVV10 at 250 °C and 10 Pa it forms at 10^4.1 s⁻¹ for each site.", "rev-vdW-DF2": 1.57, "optB88-vdW": 1.6, "HSE06-D3(BJ)": 1.61, "ωB97M-V": 1.84}, {"member": "Mo(PhEt)₂ [bis(ethylbenzene)molybdenum]", "note": "Mo(PhEt)* + H₂ → MoH(PhEt·H)*. One of its bonds parts where no saddle was located, so its saddle is that of another stage. The fragment is taken as given. By r²SCAN+rVV10 at 250 °C and 10 Pa it forms at 10^-5.9 s⁻¹ for each site. That first reaction has doubts of its own.", "r²SCAN+rVV10": -0.13, "rev-vdW-DF2": 0.03, "optB88-vdW": 0.0, "HSE06-D3(BJ)": -0.13, "ωB97M-V": -0.16}, {"member": "MoCl₅ [molybdenum pentachloride]", "note": "MoOCl₄* + H₂ → MoHOCl₃* + HCl. Its top is the highest structure on the lowest way through all that DFT's search calculated, and may be no true saddle. Its top has no imaginary vibration among the atoms that were moved, so it's very flat, or needs more of the face to move. Where a top has no imaginary vibration, its softest one is taken as the reaction's. D3's coefficients for Mo switch near these structures, by a step of about 0.12 eV for each such atom, so HSE06-D3(BJ)'s values are less sure. The fragment is taken as given. By r²SCAN+rVV10 at 250 °C and 10 Pa it forms at 10^4.1 s⁻¹ for each site, and falls back at 10^3.7 s⁻¹. That first reaction has doubts of its own.", "r²SCAN+rVV10": 1.12, "optB88-vdW": 1.12, "HSE06-D3(BJ)": 1.05, "ωB97M-V": 1.33}, {"member": "MoCp₂H₂ [bis(cyclopentadienyl)dihydridomolybdenum]", "note": "MoH₂(C₅H₅)* + H₂ → MoH₃(C₅H₅)* + H*, with that H on an atom that held the fragment. Its saddle is DFT's version of a proposed path's top, and wasn't joined to the reactants and the product, so a higher one may lie on the way. The fragment is taken as given. By r²SCAN+rVV10 at 250 °C and 10 Pa it forms at 10^-5.7 s⁻¹ for each site.", "r²SCAN+rVV10": 0.42, "rev-vdW-DF2": 0.58, "optB88-vdW": 0.6, "HSE06-D3(BJ)": 0.38, "ωB97M-V": 0.32}, {"member": "MoOCl₄ [tetrachlorooxomolybdenum]", "note": "MoOCl₃* + H₂ → MoHOCl₂* + HCl. The fragment is taken as given. By r²SCAN+rVV10 at 250 °C and 10 Pa it forms at 10^4.2 s⁻¹ for each site.", "r²SCAN+rVV10": 1.13, "rev-vdW-DF2": 1.16, "optB88-vdW": 1.21, "HSE06-D3(BJ)": 1.06, "ωB97M-V": 1.21}, {"member": "MoOF₄ [tetrafluorooxomolybdenum]", "note": "MoOF₃* + H₂ → MoHOF₂* + HF. Its saddle is very loose, or another motion's. In r²SCAN+rVV10 its products lie 0.31 eV above that top, which can matter more to its rate. The face has rearranged under the bound molecule, in that 1 of its Zr–O bonds parted. The binding includes that, and no barrier to it was searched for. The fragment is taken as given. By r²SCAN+rVV10 at 250 °C and 10 Pa it forms at 10^4.2 s⁻¹ for each site.", "rev-vdW-DF2": 1.15, "optB88-vdW": 1.19, "HSE06-D3(BJ)": 0.98, "ωB97M-V": 1.17}, {"member": "MoO₂(acac)₂ [bis(acetylacetonato)dioxomolybdenum]", "note": "MoO₂(acac)* + H₂ → MoHO₂* + Hacac. In r²SCAN+rVV10 its products lie 0.29 eV above that top, which can matter more to its rate. D3's coefficients for Mo switch near these structures, by a step of about 0.10 eV for each such atom, so HSE06-D3(BJ)'s values are less sure. The fragment is taken as given. By r²SCAN+rVV10 at 250 °C and 10 Pa it forms at 10^4.0 s⁻¹ for each site.", "r²SCAN+rVV10": 1.33, "rev-vdW-DF2": 1.31, "optB88-vdW": 1.32, "HSE06-D3(BJ)": 1.31, "ωB97M-V": 1.5}, {"member": "MoO₂Br₂ [dibromodioxomolybdenum]", "note": "MoO₂Br* + H₂ → MoHO₂* + HBr. In r²SCAN+rVV10 its products lie 0.22 eV above that top, which can matter more to its rate. D3's coefficients for Mo switch near these structures, by a step of about 0.10 eV for each such atom, so HSE06-D3(BJ)'s values are less sure. The fragment is taken as given. By r²SCAN+rVV10 at 250 °C and 10 Pa it forms at 10^4.1 s⁻¹ for each site.", "r²SCAN+rVV10": 1.49, "rev-vdW-DF2": 1.52, "optB88-vdW": 1.56, "HSE06-D3(BJ)": 1.42, "ωB97M-V": 1.65}, {"member": "MoO₂Cl₂ [dichlorodioxomolybdenum]", "note": "MoO₂Cl* + H₂ → MoHO₂* + HCl. D3's coefficients for Mo switch near these structures, by a step of about 0.10 eV for each such atom, so HSE06-D3(BJ)'s values are less sure. The fragment is taken as given. By r²SCAN+rVV10 at 250 °C and 10 Pa it forms at 10^4.2 s⁻¹ for each site. That first reaction has doubts of its own.", "r²SCAN+rVV10": 1.56, "rev-vdW-DF2": 1.58, "HSE06-D3(BJ)": 1.52, "ωB97M-V": 1.64}, {"member": "Ru(EtCp)(NC₄H₄) [(ethylcyclopentadienyl)(pyrrolyl)ruthenium]", "note": "Ru(EtCp)* + H₂ → RuH(EtCp)* + H*, with that H on an atom that held the fragment. Another reaction is quicker, but mostly turns back (Ru(EtCp)* + H₂ → RuH* + EtCpH). The fragment is taken as given. By r²SCAN+rVV10 at 250 °C and 10 Pa it forms at 10^-0.4 s⁻¹ for each site. That first reaction has doubts of its own.", "r²SCAN+rVV10": 0.42, "rev-vdW-DF2": 0.5, "optB88-vdW": 0.55, "HSE06-D3(BJ)": 0.35, "ωB97M-V": 0.39}, {"member": "Ru(EtCp)(dmpd) [(2,4-dimethylpentadienyl)(ethylcyclopentadienyl)ruthenium]", "note": "Ru(EtCp)* + H₂ → RuH(EtCp)* + H*, with that H on an atom that held the fragment. The face has rearranged under the bound molecule, in that 1 of its Zr–O bonds parted. The binding includes that, and no barrier to it was searched for. D3's coefficients for Ru switch near these structures, by a step of about 0.11 eV for each such atom, so HSE06-D3(BJ)'s values are less sure. The fragment is taken as given. By r²SCAN+rVV10 at 250 °C and 10 Pa it forms at 10^-4.8 s⁻¹ for each site.", "r²SCAN+rVV10": 0.4, "rev-vdW-DF2": 0.51, "optB88-vdW": 0.53, "HSE06-D3(BJ)": 0.34, "ωB97M-V": 0.37}, {"member": "Ru(acac)₂(CO)₂ [bis(acetylacetonato)dicarbonylruthenium]", "note": "Ru(acac)(CO)₂* + H₂ → RuH(CO)₂* + Hacac. A stretch of its way has no located saddle, and a higher one may lie there. In r²SCAN+rVV10 its products lie 0.51 eV above that top, which can matter more to its rate. The fragment is taken as given. By r²SCAN+rVV10 at 250 °C and 10 Pa it forms at 10^0.3 s⁻¹ for each site, and falls back at 10^-0.8 s⁻¹. That first reaction has doubts of its own.", "r²SCAN+rVV10": 1.26, "rev-vdW-DF2": 1.26, "optB88-vdW": 1.28, "HSE06-D3(BJ)": 1.13, "ωB97M-V": 1.32}, {"member": "Ru(acac)₃ [tris(acetylacetonato)ruthenium]", "note": "Ru(acac)₂* + H₂ → RuH(acac)* + Hacac. In r²SCAN+rVV10 its products lie 0.31 eV above that top, which can matter more to its rate. The fragment is taken as given. By r²SCAN+rVV10 at 250 °C and 10 Pa it forms at 10^0.0 s⁻¹ for each site. That first reaction has doubts of its own.", "r²SCAN+rVV10": 0.87, "rev-vdW-DF2": 0.97, "optB88-vdW": 1.04, "HSE06-D3(BJ)": 0.82}, {"member": "Ru(chd)(CO)₃ [tricarbonyl(1,3-cyclohexadiene)ruthenium]", "note": "Ru(chd)(CO)₂* + H₂ → Ru(chd)(CO)₂(H₂), which leaves the face. In r²SCAN+rVV10 its products lie 0.26 eV above that top, which can matter more to its rate. The fragment is taken as given. By r²SCAN+rVV10 at 250 °C and 10 Pa it forms at 10^-6.4 s⁻¹ for each site.", "r²SCAN+rVV10": 0.65, "rev-vdW-DF2": 0.64, "optB88-vdW": 0.61, "HSE06-D3(BJ)": 0.67, "ωB97M-V": 0.67}, {"member": "Ru(cymene)(chd) [(1,3-cyclohexadiene)(p-cymene)ruthenium]", "note": "Ru(cymene)(chd·H)* + H₂ → RuH(cymene)* + chd·H₂. Its top is the highest structure on the lowest way through all that DFT's search calculated, and may be no true saddle. A stretch of that way, between two like minima, has no located saddle, and a higher one may lie there. The fragment is taken as given. By r²SCAN+rVV10 at 250 °C and 10 Pa it forms at 10^-7.7 s⁻¹ for each site, and falls back at 10^1.9 s⁻¹.", "r²SCAN+rVV10": 0.58, "rev-vdW-DF2": 0.65, "optB88-vdW": 0.56, "HSE06-D3(BJ)": 0.58, "ωB97M-V": 0.77}, {"member": "Ru(dmbd)(CO)₃ [tricarbonyl(2,3-dimethylbutadiene)ruthenium]", "note": "Ru(dmbd)(CO)₂* + H₂ → Ru(dmbd)(CO)₂(H₂), which leaves the face. In r²SCAN+rVV10 its products lie 0.22 eV above that top, which can matter more to its rate. D3's coefficients for Ru switch near these structures, by a step of about 0.12 eV for each such atom, so HSE06-D3(BJ)'s values are less sure. The fragment is taken as given. By r²SCAN+rVV10 at 250 °C and 10 Pa it forms at 10^-7.0 s⁻¹ for each site.", "r²SCAN+rVV10": 0.61, "rev-vdW-DF2": 0.54, "optB88-vdW": 0.53, "HSE06-D3(BJ)": 0.6, "ωB97M-V": 0.56}, {"member": "RuCpEt(CO)₂ [dicarbonyl(cyclopentadienyl)(ethyl)ruthenium]", "note": "RuEt(CO)₂* + H₂ → RuH(CO)₂* + C₂H₆. A stretch of its way has no located saddle, and a higher one may lie there. The fragment is taken as given. By r²SCAN+rVV10 at 250 °C and 10 Pa it forms at 10^-7.6 s⁻¹ for each site. That first reaction has doubts of its own.", "r²SCAN+rVV10": 0.7, "rev-vdW-DF2": 0.77, "optB88-vdW": 0.83, "HSE06-D3(BJ)": 0.66, "ωB97M-V": 0.51}, {"member": "RuCp₂ [bis(cyclopentadienyl)ruthenium]", "note": "Ru(C₅H₅)* + H₂ → RuH(C₅H₅)* + H*, with that H on an atom that held the fragment. The fragment is taken as given. By r²SCAN+rVV10 at 250 °C and 10 Pa it forms at 10^-11.6 s⁻¹ for each site. That first reaction has doubts of its own.", "r²SCAN+rVV10": 0.83, "rev-vdW-DF2": 0.86, "optB88-vdW": 0.9, "HSE06-D3(BJ)": 0.78, "ωB97M-V": 0.93}, {"member": "RuO₄ [ruthenium tetroxide]", "note": "RuO₃(OH)* + H₂ → (RuO₃(OH)·H₂)*, with its H–H bond parted. The fragment is taken as given. By r²SCAN+rVV10 at 250 °C and 10 Pa it forms at 10^3.8 s⁻¹ for each site, and falls back at 10^6.0 s⁻¹.", "r²SCAN+rVV10": 0.06, "rev-vdW-DF2": 0.06, "optB88-vdW": 0.08, "HSE06-D3(BJ)": 0.01}]}, {"quantity": "the fastest reaction's barrier from the bound molecule, in eV"}, {"quantity": "the fastest reaction's effective free-energy barrier G at 250 °C and 10 Pa, in eV, such that its rate for a site is (kT/h) exp(−G/kT)", "methods_and_checks": ["Plane-wave PAW DFT on slabs in the DFT code. Learned potentials proposed the structures, r²SCAN+rVV10 converged them, and any other method is a single point on those. Energies have no zero-point terms. The fastest of the searched reactions is taken for each member, by transition-state theory at 250 °C and 10 Pa, so its sort can change along the series. No rate can exceed the gas's collisions with a site. A star marks what is bound to the surface, and an amorphous face is one small patch, whose sites may not be typical. A product can fall back until its by-product leaves, or until a further step uses it up, which is assumed to take a second. An H atom that splits off an arriving molecule on a metal is assumed not to return. This method's transition states missed our check against measurements: r²SCAN+rVV10 put 18 of 19, mostly of small molecules on silicon and metals, lower against the gas than experiments do, and was off by 0.38 eV on average (76% of their mean size, or 3.7 decades in a rate at 250 °C), and rev-vdW-DF2 by 0.30 eV (59%). A second check judged r²SCAN+rVV10's mean errors by pass marks that we fixed beforehand. Its measurements are mostly of small molecules, and its desorptions mostly of weakly bound ones, near 200 K. The 55 free-energy barriers to desorption from metals were 22% off, mostly too high, which passes, but is no better than guessing one value for all (rev-vdW-DF2 was 30% off, mostly too low, and misses). Without Au and Ag r²SCAN+rVV10's error is 32%, which would miss. The 31 on bare oxides and graphite were 18% off, which passes (rev-vdW-DF2 was 29% off, and misses). The 20 prefactors of desorption were 1.5 decades off, mostly too high, which only just passes, but is no better than guessing one value for all. The 16 free-energy barriers to a first reaction on metals were 26% off, mostly too low, which misses (rev-vdW-DF2 was 26% off, mostly too low, and misses). The 14 free-energy barriers to a layer's decomposition on metals were 51% off, mostly too high, which misses, and is no better than guessing one value for all (rev-vdW-DF2 was 50% off, and misses). The worst was four times too high, in a perfect layer that left its fragments no free site, and 3 more layers gave no value. The 10 chances that a precursor reacts at a collision were 4.2 decades off, too high in 8, which misses, and is no better than guessing one value for all (rev-vdW-DF2 was 4.0 decades off, too high in 8, and misses). About half of those references are our estimates from the dose that saturates a face, whereas the calculation is for its best site. The 12 chances that H₂ or CH₄ reacts at a collision with a metal were 1.6 decades off, too high in 12, which passes (rev-vdW-DF2 was 1.0 decades off, too high in 10, and passes). The 43 full layers' densities were 27% off, which misses. On metals the outcome was right for 42 of 43 molecules that react on heating, and 18 of 27 that leave whole, which misses. Another 5 of its slowest cases hadn't ended. No rate was checked for a precursor of Mo, Ru or Hf, on a native oxide, or for any precursor on a layer. These are calculated steps on ideal slabs, and no forecast of whether or where a film grows, even where the methods agree. A rule that we built on such steps called 22 of 50 published cases of selective deposition rightly (44%), where always saying “no selectivity” gets 25."], "members": [{"member": "Mo(CO)₆ [hexacarbonylmolybdenum]", "note": "Mo(CO)₅* + H₂ → Mo(CO)₅(H₂), which leaves the face. In r²SCAN+rVV10 its products lie 0.39 eV above that top, which can matter more to its rate. In r²SCAN+rVV10 that rate is 10^-4.7 s⁻¹. D3's coefficients for Mo switch near these structures, by a step of about 0.10 eV for each such atom, so HSE06-D3(BJ)'s values are less sure. The fragment is taken as given. By r²SCAN+rVV10 at 250 °C and 10 Pa it forms at 10^-4.2 s⁻¹ for each site.", "r²SCAN+rVV10": 1.85, "rev-vdW-DF2": 1.86, "optB88-vdW": 1.86, "HSE06-D3(BJ)": 1.9, "ωB97M-V": 1.81}, {"member": "Mo(MeCp)(CO)₂(NO) [dicarbonyl(methylcyclopentadienyl)(nitrosyl)molybdenum]", "note": "Mo(CO)₂(NO)* + H₂ → MoH(CO)₂(NO)* + H*, with that H on an atom that held the fragment. No value is given, since a reaction is crossed far faster than any lasts, so that the rate would rest on what happens next. D3's coefficients for Mo switch near these structures, by a step of about 0.10 eV for each such atom, so HSE06-D3(BJ)'s values are less sure. The fragment is taken as given. By r²SCAN+rVV10 at 250 °C and 10 Pa it forms at 10^-1.3 s⁻¹ for each site."}, {"member": "Mo(NtBu)₂(NMe₂)₂ [bis(tert-butylimido)bis(dimethylamido)molybdenum]", "note": "Mo(NtBu)₂(NMe₂)* + H₂ → MoH(NtBu)₂* + HNMe₂. In r²SCAN+rVV10 that rate is 10^-12.8 s⁻¹. D3's coefficients for Mo switch near these structures, by a step of about 0.14 eV for each such atom, so HSE06-D3(BJ)'s values are less sure. The fragment is taken as given. By r²SCAN+rVV10 at 250 °C and 10 Pa it forms at 10^4.1 s⁻¹ for each site.", "rev-vdW-DF2": 2.72, "optB88-vdW": 2.75, "HSE06-D3(BJ)": 2.76, "ωB97M-V": 2.99}, {"member": "Mo(PhEt)₂ [bis(ethylbenzene)molybdenum]", "note": "Mo(PhEt)* + H₂ → MoH(PhEt·H)*. One of its bonds parts where no saddle was located, so its saddle is that of another stage. No value is given, since a reaction is crossed far faster than any lasts, so that the rate would rest on what happens next. The fragment is taken as given. By r²SCAN+rVV10 at 250 °C and 10 Pa it forms at 10^-5.9 s⁻¹ for each site. That first reaction has doubts of its own."}, {"member": "MoCl₅ [molybdenum pentachloride]", "note": "MoOCl₄* + H₂ → MoHOCl₃* + HCl. Its top is the highest structure on the lowest way through all that DFT's search calculated, and may be no true saddle. Its top has no imaginary vibration among the atoms that were moved, so it's very flat, or needs more of the face to move. Where a top has no imaginary vibration, its softest one is taken as the reaction's. In r²SCAN+rVV10 that rate is 10^-8.3 s⁻¹. D3's coefficients for Mo switch near these structures, by a step of about 0.12 eV for each such atom, so HSE06-D3(BJ)'s values are less sure. The fragment is taken as given. By r²SCAN+rVV10 at 250 °C and 10 Pa it forms at 10^4.1 s⁻¹ for each site, and falls back at 10^3.7 s⁻¹. That first reaction has doubts of its own.", "rev-vdW-DF2": 2.18, "HSE06-D3(BJ)": 2.15, "ωB97M-V": 2.43}, {"member": "MoCp₂H₂ [bis(cyclopentadienyl)dihydridomolybdenum]", "note": "MoH₂(C₅H₅)* + H₂ → MoH₃(C₅H₅)* + H*, with that H on an atom that held the fragment. Its saddle is DFT's version of a proposed path's top, and wasn't joined to the reactants and the product, so a higher one may lie on the way. No value is given, since a reaction is crossed far faster than any lasts, so that the rate would rest on what happens next. The fragment is taken as given. By r²SCAN+rVV10 at 250 °C and 10 Pa it forms at 10^-5.7 s⁻¹ for each site."}, {"member": "MoOCl₄ [tetrachlorooxomolybdenum]", "note": "MoOCl₃* + H₂ → MoHOCl₂* + HCl. In r²SCAN+rVV10 that rate is 10^-8.6 s⁻¹. The fragment is taken as given. By r²SCAN+rVV10 at 250 °C and 10 Pa it forms at 10^4.2 s⁻¹ for each site.", "r²SCAN+rVV10": 2.25, "rev-vdW-DF2": 2.27, "optB88-vdW": 2.32, "HSE06-D3(BJ)": 2.18, "ωB97M-V": 2.32}, {"member": "MoOF₄ [tetrafluorooxomolybdenum]", "note": "MoOF₃* + H₂ → MoHOF₂* + HF. Its saddle is very loose, or another motion's. In r²SCAN+rVV10 its products lie 0.31 eV above that top, which can matter more to its rate. In r²SCAN+rVV10 that rate is 10^-10.2 s⁻¹. The face has rearranged under the bound molecule, in that 1 of its Zr–O bonds parted. The binding includes that, and no barrier to it was searched for. The fragment is taken as given. By r²SCAN+rVV10 at 250 °C and 10 Pa it forms at 10^4.2 s⁻¹ for each site.", "r²SCAN+rVV10": 2.42, "rev-vdW-DF2": 2.33, "optB88-vdW": 2.38, "HSE06-D3(BJ)": 2.16, "ωB97M-V": 2.35}, {"member": "MoO₂(acac)₂ [bis(acetylacetonato)dioxomolybdenum]", "note": "MoO₂(acac)* + H₂ → MoHO₂* + Hacac. In r²SCAN+rVV10 its products lie 0.29 eV above that top, which can matter more to its rate. In r²SCAN+rVV10 that rate is 10^-10.5 s⁻¹. D3's coefficients for Mo switch near these structures, by a step of about 0.10 eV for each such atom, so HSE06-D3(BJ)'s values are less sure. The fragment is taken as given. By r²SCAN+rVV10 at 250 °C and 10 Pa it forms at 10^4.0 s⁻¹ for each site.", "r²SCAN+rVV10": 2.44, "rev-vdW-DF2": 2.43, "optB88-vdW": 2.44, "HSE06-D3(BJ)": 2.43, "ωB97M-V": 2.61}, {"member": "MoO₂Br₂ [dibromodioxomolybdenum]", "note": "MoO₂Br* + H₂ → MoHO₂* + HBr. In r²SCAN+rVV10 its products lie 0.22 eV above that top, which can matter more to its rate. In r²SCAN+rVV10 that rate is 10^-11.9 s⁻¹. D3's coefficients for Mo switch near these structures, by a step of about 0.10 eV for each such atom, so HSE06-D3(BJ)'s values are less sure. The fragment is taken as given. By r²SCAN+rVV10 at 250 °C and 10 Pa it forms at 10^4.1 s⁻¹ for each site.", "r²SCAN+rVV10": 2.59, "rev-vdW-DF2": 2.61, "optB88-vdW": 2.65, "HSE06-D3(BJ)": 2.52, "ωB97M-V": 2.74}, {"member": "MoO₂Cl₂ [dichlorodioxomolybdenum]", "note": "MoO₂Cl* + H₂ → MoHO₂* + HCl. In r²SCAN+rVV10 that rate is 10^-12.4 s⁻¹. D3's coefficients for Mo switch near these structures, by a step of about 0.10 eV for each such atom, so HSE06-D3(BJ)'s values are less sure. The fragment is taken as given. By r²SCAN+rVV10 at 250 °C and 10 Pa it forms at 10^4.2 s⁻¹ for each site. That first reaction has doubts of its own.", "r²SCAN+rVV10": 2.64, "rev-vdW-DF2": 2.65, "optB88-vdW": 2.69, "HSE06-D3(BJ)": 2.59, "ωB97M-V": 2.71}, {"member": "Ru(EtCp)(NC₄H₄) [(ethylcyclopentadienyl)(pyrrolyl)ruthenium]", "note": "Ru(EtCp)* + H₂ → RuH(EtCp)* + H*, with that H on an atom that held the fragment. Another reaction is quicker, but mostly turns back (Ru(EtCp)* + H₂ → RuH* + EtCpH). No value is given, since a reaction is crossed far faster than any lasts, so that the rate would rest on what happens next. The fragment is taken as given. By r²SCAN+rVV10 at 250 °C and 10 Pa it forms at 10^-0.4 s⁻¹ for each site. That first reaction has doubts of its own."}, {"member": "Ru(EtCp)(dmpd) [(2,4-dimethylpentadienyl)(ethylcyclopentadienyl)ruthenium]", "note": "Ru(EtCp)* + H₂ → RuH(EtCp)* + H*, with that H on an atom that held the fragment. No value is given, since a reaction is crossed far faster than any lasts, so that the rate would rest on what happens next. The face has rearranged under the bound molecule, in that 1 of its Zr–O bonds parted. The binding includes that, and no barrier to it was searched for. D3's coefficients for Ru switch near these structures, by a step of about 0.11 eV for each such atom, so HSE06-D3(BJ)'s values are less sure. The fragment is taken as given. By r²SCAN+rVV10 at 250 °C and 10 Pa it forms at 10^-4.8 s⁻¹ for each site."}, {"member": "Ru(acac)₂(CO)₂ [bis(acetylacetonato)dicarbonylruthenium]", "note": "Ru(acac)(CO)₂* + H₂ → RuH(CO)₂* + Hacac. A stretch of its way has no located saddle, and a higher one may lie there. In r²SCAN+rVV10 its products lie 0.51 eV above that top, which can matter more to its rate. In r²SCAN+rVV10 that rate is 10^-10.1 s⁻¹. The fragment is taken as given. By r²SCAN+rVV10 at 250 °C and 10 Pa it forms at 10^0.3 s⁻¹ for each site, and falls back at 10^-0.8 s⁻¹. That first reaction has doubts of its own.", "r²SCAN+rVV10": 2.4, "rev-vdW-DF2": 2.39, "optB88-vdW": 2.43, "HSE06-D3(BJ)": 2.27, "ωB97M-V": 2.45}, {"member": "Ru(acac)₃ [tris(acetylacetonato)ruthenium]", "note": "Ru(acac)₂* + H₂ → RuH(acac)* + Hacac. In r²SCAN+rVV10 its products lie 0.31 eV above that top, which can matter more to its rate. In r²SCAN+rVV10 that rate is 10^-5.6 s⁻¹. The fragment is taken as given. By r²SCAN+rVV10 at 250 °C and 10 Pa it forms at 10^0.0 s⁻¹ for each site. That first reaction has doubts of its own.", "r²SCAN+rVV10": 1.94, "rev-vdW-DF2": 2.04, "optB88-vdW": 2.11, "HSE06-D3(BJ)": 1.88}, {"member": "Ru(chd)(CO)₃ [tricarbonyl(1,3-cyclohexadiene)ruthenium]", "note": "Ru(chd)(CO)₂* + H₂ → Ru(chd)(CO)₂(H₂), which leaves the face. In r²SCAN+rVV10 its products lie 0.26 eV above that top, which can matter more to its rate. In r²SCAN+rVV10 that rate is 10^-2.7 s⁻¹. The fragment is taken as given. By r²SCAN+rVV10 at 250 °C and 10 Pa it forms at 10^-6.4 s⁻¹ for each site.", "r²SCAN+rVV10": 1.63, "optB88-vdW": 1.6, "HSE06-D3(BJ)": 1.65, "ωB97M-V": 1.66}, {"member": "Ru(cymene)(chd) [(1,3-cyclohexadiene)(p-cymene)ruthenium]", "note": "Ru(cymene)(chd·H)* + H₂ → RuH(cymene)* + chd·H₂. Its top is the highest structure on the lowest way through all that DFT's search calculated, and may be no true saddle. A stretch of that way, between two like minima, has no located saddle, and a higher one may lie there. In r²SCAN+rVV10 that rate is 10^-2.6 s⁻¹. The fragment is taken as given. By r²SCAN+rVV10 at 250 °C and 10 Pa it forms at 10^-7.7 s⁻¹ for each site, and falls back at 10^1.9 s⁻¹.", "r²SCAN+rVV10": 1.63, "rev-vdW-DF2": 1.7, "optB88-vdW": 1.6, "HSE06-D3(BJ)": 1.63, "ωB97M-V": 1.81}, {"member": "Ru(dmbd)(CO)₃ [tricarbonyl(2,3-dimethylbutadiene)ruthenium]", "note": "Ru(dmbd)(CO)₂* + H₂ → Ru(dmbd)(CO)₂(H₂), which leaves the face. In r²SCAN+rVV10 its products lie 0.22 eV above that top, which can matter more to its rate. In r²SCAN+rVV10 that rate is 10^-1.7 s⁻¹. D3's coefficients for Ru switch near these structures, by a step of about 0.12 eV for each such atom, so HSE06-D3(BJ)'s values are less sure. The fragment is taken as given. By r²SCAN+rVV10 at 250 °C and 10 Pa it forms at 10^-7.0 s⁻¹ for each site.", "rev-vdW-DF2": 1.46, "optB88-vdW": 1.45, "HSE06-D3(BJ)": 1.52, "ωB97M-V": 1.48}, {"member": "RuCpEt(CO)₂ [dicarbonyl(cyclopentadienyl)(ethyl)ruthenium]", "note": "RuEt(CO)₂* + H₂ → RuH(CO)₂* + C₂H₆. A stretch of its way has no located saddle, and a higher one may lie there. In r²SCAN+rVV10 that rate is 10^-4.5 s⁻¹. The fragment is taken as given. By r²SCAN+rVV10 at 250 °C and 10 Pa it forms at 10^-7.6 s⁻¹ for each site. That first reaction has doubts of its own.", "r²SCAN+rVV10": 1.82, "rev-vdW-DF2": 1.89, "optB88-vdW": 1.95, "HSE06-D3(BJ)": 1.78, "ωB97M-V": 1.64}, {"member": "RuCp₂ [bis(cyclopentadienyl)ruthenium]", "note": "Ru(C₅H₅)* + H₂ → RuH(C₅H₅)* + H*, with that H on an atom that held the fragment. No value is given, since a reaction is crossed far faster than any lasts, so that the rate would rest on what happens next. The fragment is taken as given. By r²SCAN+rVV10 at 250 °C and 10 Pa it forms at 10^-11.6 s⁻¹ for each site. That first reaction has doubts of its own."}, {"member": "RuO₄ [ruthenium tetroxide]", "note": "RuO₃(OH)* + H₂ → (RuO₃(OH)·H₂)*, with its H–H bond parted. In r²SCAN+rVV10 that rate is 10^1.7 s⁻¹. The fragment is taken as given. By r²SCAN+rVV10 at 250 °C and 10 Pa it forms at 10^3.8 s⁻¹ for each site, and falls back at 10^6.0 s⁻¹.", "r²SCAN+rVV10": 1.18, "rev-vdW-DF2": 1.17, "optB88-vdW": 1.19, "HSE06-D3(BJ)": 1.13}]}]}